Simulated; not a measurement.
{"formula": "CaScNpO6", "space_group": "P-31c", "property": "band gap", "method": {"name": "HSE06, without phonons or spin–orbit coupling, but for the values that name the coupling", "program": "dft", "known_error": "In our three tests on gaps that end in an empty f level, HSE06 without spin–orbit coupling lay 0 to 1.1 eV above the measured optical gap."}, "notes": ["The change that spin–orbit coupling makes to the gap is from HSE06 made self-consistent with it."], "structure": {"cell": {"a": 5.515, "c": 9.615}, "sites": [["Ca", "2b", 0, 0, 0], ["Sc", "2c", "1/3", "2/3", 0.25], ["Np", "2d", "2/3", "1/3", 0.25], ["O", "12i", 0.0126, 0.3678, 0.6402]], "relaxed_in": "r²SCAN", "starting_structure": "a calculated one from the Alexandria database"}, "values": {"band_gap_eV": 3.07, "gap_type": "direct", "valence_top_at": "Γ", "conduction_bottom_at": "Γ", "least_direct_gap_eV": 3.07, "band_gap_with_spin_orbit_eV": 2.75, "least_direct_gap_with_spin_orbit_eV": 2.75}, "ground_state": {"method": "r²SCAN", "program": "dft", "energy_above_hull_meV_per_atom": 72, "band_gap_eV": 1.4, "band_gap_with_spin_orbit_eV": 1.15, "magnetic_order": "none"}, "run_times": {"this_property": ["HSE06 single point with band energies (18 atoms, 75 k-points, bands at 4 k-points): 1.9 min on 16 vCPUs (Intel Xeon).", "HSE06 single point (18 atoms, 18 k-points): 19 s on 16 vCPUs (Intel Xeon).", "HSE06+SOC single point (18 atoms, 18 k-points): 2.2 min on 16 vCPUs (Intel Xeon).", "Together these used 70 vCPU-minutes."]}}